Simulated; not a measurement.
{"material": "amorphous Al₂Zr₂O₇ on 3C-SiC", "family": "amorphous insulators on silicon, germanium and other cubic channels", "design": {"channel": "3C-SiC", "host": "Al", "guest": "Zr", "share": 0.5, "nitrogen": 0}, "what": "one periodic stack of amorphous Al₂Zr₂O₇ and 3C-SiC(001), with two interfaces", "formula": "Al16Zr16C60O76Si70", "method": "A stack is periodic, with two abrupt interfaces on 3C-SiC(001), and has no native oxide, interlayer, hydrogen or fixed charge. Both of the channel's faces end in Si. The insulator has just enough extra anions to take the electrons of the faces' cut bonds. The insulator was melted and quenched between the faces by the learned potential PET-MAD, with every mass set to 25 u, under restraints that keep the channel whole, its back bonds free of anions, the anions apart and the film unpolarised. Then r²SCAN relaxed it for up to about eight steps at one k-point, with the channel's inner planes held, and lined up the two sides by the potentials at their atoms. The insulator's edges are medians over 6 cells of the glass alone, which PET-MAD quenched and r²SCAN relaxed. They are from PBE0 with 1/ε∞ of exact exchange, in one snapshot of PET-MAD's zero-point and 300 K vibrations. The channel's edges are HSE06's at r²SCAN's lattice, with the valence edge raised as spin–orbit coupling raises r²SCAN's. The code is our DFT code, but for the channel's lattice and spin–orbit shift and the glass's ε∞, which are VASP's.", "check_against_measurements": {"summary": "This method failed its check, against internal photoemission from one group on 12 channels and photoemission from seven groups on silicon. Between channels, a change in the insulator's conduction edge over the channel's valence edge was 0.68 eV off (root mean square), where 0.5 was allowed and predicting no change gives 0.70. A change of insulator was 0.69 eV off for electrons, against 0.64, and 0.87 for holes, against 0.92. Without silica, both were about twice as far off as predicting no change. Against internal photoemission, the conduction edges of insulators other than silica lay 0.5 eV too low on silicon, on average, and 0.5 eV too high on germanium. Barriers for holes were 0.7 eV too high on average, and Al₂O₃'s and HfO₂'s on silicon 0.9 to 2.3 eV too high. Nine of the alloy channels weren't compared, SiGe among them. The channel's gap, which the barrier for electrons subtracts, is unchecked, as are the density, the permittivity and the bonds.", "properties": {}}, "caveats": ["The potential feels no long-range field, and it sets where the ions near the interface end up, and so the interface's dipole. Melting eight pairs again in r²SCAN moved their mean barriers by up to 0.7 eV, and the standard errors leave that out.", "A stack has a gap if r²SCAN gives it over 0.3 eV at its one k-point. The others are averaged in, and the mean is unsound if they are the majority.", "By our own rule, a cell is partly crystallised if its cations' strongest Bragg peak is over half a perfect crystal's. Glassy ones have 0.15 to 0.4 of it, and some lie between.", "The hybrid's gaps of these glasses can miss those of real films by about 2 eV either way. Silica's is 9.9 eV against a measured 8.9 (Afanas'ev and Stesmans, 2000)."], "this_stack": {"electron_barrier_ev": 1.877, "hole_barrier_ev": 2.235, "r2scan_gap_at_one_k_point_ev": 2.575}, "mean_of_all_stacks": {"electron_barrier_ev": 2.325, "hole_barrier_ev": 1.788, "percent_with_a_gap": 100.0}, "partly_crystallised": false, "strongest_bragg_peak_of_the_cations": 0.236, "mean_atom_of_the_channel_faces": {"bonds_to_insulator_anions": 2.0, "bonds_to_insulator_cations": 0.05, "bonds_along_the_face": 0.0, "share_with_under_four_bonds": 0.0}, "largest_force_left_ev_angstrom": 0.06, "quench_ps": 13.8, "structure_from_learned_potential": {"lattice_angstrom": [[8.708, 4.354, 0.0], [-4.354, 8.708, 0.0], [0.0, 0.0, 29.998]], "sites_fractional": [["Si", 0.0103, 0.004, 0.4315], ["Si", 0.2893, 0.0974, 0.4312], ["Si", 0.2169, 0.4056, 0.4309], ["Si", 0.5036, 0.501, 0.4337], ["Si", 0.3704, 0.8015, 0.4365], ["Si", 0.7291, 0.9024, 0.44], ["Si", 0.5685, 0.2008, 0.4378], ["Si", 0.9347, 0.303, 0.4401], ["Si", 0.7952, 0.5987, 0.434], ["Si", 0.0808, 0.6923, 0.4318], ["C", 0.2516, 0.251, 0.3964], ["C", 0.3434, 0.9466, 0.3977], ["C", 0.4468, 0.6567, 0.4015], ["C", 0.5467, 0.3498, 0.3979], ["C", 0.65, 0.0508, 0.4049], ["C", 0.7519, 0.7526, 0.3994], ["C", 0.8524, 0.4439, 0.4021], ["C", 0.9559, 0.1557, 0.3989], ["C", 0.0498, 0.8482, 0.3973], ["C", 0.1505, 0.5513, 0.3969], ["Si", 0.1008, 0.202, 0.3614], ["Si", 0.1978, 0.8979, 0.361], ["Si", 0.3005, 0.6025, 0.3621], ["Si", 0.4011, 0.3002, 0.3612], ["Si", 0.5016, 0.9979, 0.3643], ["Si", 0.5997, 0.7041, 0.3639], ["Si", 0.7015, 0.3966, 0.3639], ["Si", 0.7996, 0.1034, 0.3649], ["Si", 0.8984, 0.8, 0.3618], ["Si", 0.9985, 0.4976, 0.3625], ["C", 0.15, 0.05, 0.3266], ["C", 0.45, 0.15, 0.3266], ["C", 0.35, 0.45, 0.3266], ["C", 0.65, 0.55, 0.3266], ["C", 0.55, 0.85, 0.3266], ["C", 0.85, 0.95, 0.3266], ["C", 0.75, 0.25, 0.3266], ["C", 0.05, 0.35, 0.3266], ["C", 0.95, 0.65, 0.3266], ["C", 0.25, 0.75, 0.3266], ["Si", 0.0, 0.0, 0.2903], ["Si", 0.3, 0.1, 0.2903], ["Si", 0.2, 0.4, 0.2903], ["Si", 0.5, 0.5, 0.2903], ["Si", 0.4, 0.8, 0.2903], ["Si", 0.7, 0.9, 0.2903], ["Si", 0.6, 0.2, 0.2903], ["Si", 0.9, 0.3, 0.2903], ["Si", 0.8, 0.6, 0.2903], ["Si", 0.1, 0.7, 0.2903], ["C", 0.25, 0.25, 0.254], ["C", 0.35, 0.95, 0.254], ["C", 0.45, 0.65, 0.254], ["C", 0.55, 0.35, 0.254], ["C", 0.65, 0.05, 0.254], ["C", 0.75, 0.75, 0.254], ["C", 0.85, 0.45, 0.254], ["C", 0.95, 0.15, 0.254], ["C", 0.05, 0.85, 0.254], ["C", 0.15, 0.55, 0.254], ["Si", 0.1, 0.2, 0.2177], ["Si", 0.2, 0.9, 0.2177], ["Si", 0.3, 0.6, 0.2177], ["Si", 0.4, 0.3, 0.2177], ["Si", 0.5, 1.0, 0.2177], ["Si", 0.6, 0.7, 0.2177], ["Si", 0.7, 0.4, 0.2177], ["Si", 0.8, 0.1, 0.2177], ["Si", 0.9, 0.8, 0.2177], ["Si", 1.0, 0.5, 0.2177], ["C", 0.15, 0.05, 0.1814], ["C", 0.45, 0.15, 0.1814], ["C", 0.35, 0.45, 0.1814], ["C", 0.65, 0.55, 0.1814], ["C", 0.55, 0.85, 0.1814], ["C", 0.85, 0.95, 0.1814], ["C", 0.75, 0.25, 0.1814], ["C", 0.05, 0.35, 0.1814], ["C", 0.95, 0.65, 0.1814], ["C", 0.25, 0.75, 0.1814], ["Si", 0.0, 0.0, 0.1451], ["Si", 0.3, 0.1, 0.1451], ["Si", 0.2, 0.4, 0.1451], ["Si", 0.5, 0.5, 0.1451], ["Si", 0.4, 0.8, 0.1451], ["Si", 0.7, 0.9, 0.1451], ["Si", 0.6, 0.2, 0.1451], ["Si", 0.9, 0.3, 0.1451], ["Si", 0.8, 0.6, 0.1451], ["Si", 0.1, 0.7, 0.1451], ["C", 0.25, 0.25, 0.1089], ["C", 0.35, 0.95, 0.1089], ["C", 0.45, 0.65, 0.1089], ["C", 0.55, 0.35, 0.1089], ["C", 0.65, 0.05, 0.1089], ["C", 0.75, 0.75, 0.1089], ["C", 0.85, 0.45, 0.1089], ["C", 0.95, 0.15, 0.1089], ["C", 0.05, 0.85, 0.1089], ["C", 0.15, 0.55, 0.1089], ["Si", 0.0986, 0.203, 0.0735], ["Si", 0.2007, 0.8997, 0.0686], ["Si", 0.3, 0.6033, 0.071], ["Si", 0.4012, 0.2991, 0.0744], ["Si", 0.4964, 0.9965, 0.071], ["Si", 0.5975, 0.7008, 0.0716], ["Si", 0.6997, 0.401, 0.0737], ["Si", 0.7998, 0.1016, 0.0728], ["Si", 0.9028, 0.8025, 0.0716], ["Si", 0.9983, 0.5051, 0.0737], ["C", 0.1505, 0.0582, 0.0347], ["C", 0.449, 0.152, 0.0374], ["C", 0.3529, 0.447, 0.0387], ["C", 0.6507, 0.5481, 0.0372], ["C", 0.5436, 0.8467, 0.0319], ["C", 0.8525, 0.9545, 0.0346], ["C", 0.7485, 0.2532, 0.0373], ["C", 0.045, 0.3557, 0.0389], ["C", 0.9515, 0.6519, 0.0356], ["C", 0.2484, 0.7497, 0.0275], ["Si", 0.9945, 0.0306, 0.9992], ["Si", 0.297, 0.1301, 0.9997], ["Si", 0.1986, 0.4021, 0.0057], ["Si", 0.505, 0.4825, 0.0025], ["Si", 0.4082, 0.7699, 0.9867], ["Si", 0.6992, 0.9011, 0.0002], ["Si", 0.6005, 0.1954, 0.002], ["Si", 0.8929, 0.3206, 0.0026], ["Si", 0.7978, 0.6071, 0.0019], ["Si", 0.0952, 0.6743, 0.9924], ["O", 0.6854, 0.3653, 0.8778], ["O", 0.9695, 0.3766, 0.795], ["Zr", 0.6655, 0.5082, 0.6054], ["O", 0.8417, 0.0578, 0.8691], ["Zr", 0.4725, 0.0587, 0.765], ["O", 0.8618, 0.9041, 0.7934], ["O", 0.3644, 0.976, 0.8183], ["O", 0.4553, 0.576, 0.6238], ["O", 0.2515, 0.7219, 0.6934], ["O", 0.5721, 0.721, 0.847], ["O", 0.6606, 0.3414, 0.6475], ["Zr", 0.348, 0.5343, 0.6848], ["O", 0.0047, 0.0527, 0.5586], ["O", 0.273, 0.7337, 0.785], ["Zr", 0.7104, 0.5594, 0.8629], ["O", 0.8501, 0.5971, 0.6253], ["O", 0.8821, 0.2464, 0.4872], ["O", 0.4249, 0.2299, 0.8739], ["O", 0.6482, 0.5525, 0.4589], ["Al", 0.3892, 0.541, 0.5692], ["O", 0.9368, 0.1811, 0.9744], ["O", 0.0917, 0.8805, 0.7382], ["Al", 0.5145, 0.245, 0.6657], ["O", 0.3517, 0.3252, 0.667], ["O", 0.1724, 0.949, 0.6394], ["O", 0.4232, 0.1422, 0.4591], ["Al", 0.0284, 0.4083, 0.8514], ["O", 0.5011, 0.4009, 0.5619], ["O", 0.4098, 0.858, 0.485], ["Al", 0.9773, 0.7114, 0.8912], ["O", 0.2414, 0.8877, 0.5581], ["Al", 0.1489, 0.669, 0.7442], ["Zr", 0.8414, 0.2487, 0.6869], ["Al", 0.8181, 0.7675, 0.6012], ["O", 0.7802, 0.9281, 0.6194], ["O", 0.7459, 0.7513, 0.9757], ["Zr", 0.7276, 0.9019, 0.8419], ["O", 0.058, 0.2762, 0.7009], ["Zr", 0.0448, 0.5606, 0.5915], ["O", 0.1624, 0.5295, 0.9745], ["Zr", 0.1653, 0.9215, 0.8136], ["O", 0.6148, 0.1997, 0.8038], ["Zr", 0.3532, 0.008, 0.6033], ["O", 0.5526, 0.3392, 0.9756], ["O", 0.5252, 0.0939, 0.6338], ["Al", 0.0812, 0.9196, 0.5855], ["O", 0.7816, 0.3997, 0.7297], ["O", 0.5693, 0.2149, 0.7201], ["O", 0.989, 0.7681, 0.58], ["Zr", 0.003, 0.1064, 0.9031], ["Al", 0.2892, 0.754, 0.5213], ["Al", 0.6066, 0.2081, 0.8642], ["O", 0.8776, 0.9577, 0.4595], ["O", 0.2688, 0.1803, 0.5939], ["Al", 0.8787, 0.5067, 0.7662], ["O", 0.5007, 0.5511, 0.7313], ["O", 0.6537, 0.0519, 0.9753], ["O", 0.3912, 0.831, 0.9366], ["Zr", 0.5963, 0.3769, 0.7666], ["O", 0.9299, 0.5505, 0.8663], ["O", 0.978, 0.633, 0.7468], ["Zr", 0.4758, 0.6919, 0.7893], ["O", 0.6833, 0.7031, 0.5687], ["O", 0.0389, 0.9656, 0.9531], ["O", 0.8446, 0.4621, 0.975], ["O", 0.2157, 0.7328, 0.4634], ["O", 0.4633, 0.6131, 0.9718], ["Al", 0.9495, 0.9932, 0.7532], ["O", 0.5711, 0.8735, 0.7727], ["O", 0.2188, 0.606, 0.555], ["O", 0.0193, 0.2998, 0.8953], ["O", 0.9353, 0.2343, 0.6272], ["Al", 0.3625, 0.3406, 0.8335], ["O", 0.8024, 0.7584, 0.8831], ["O", 0.6265, 0.2773, 0.4803], ["O", 0.2335, 0.2688, 0.9766], ["Al", 0.2162, 0.9006, 0.696], ["O", 0.7054, 0.1582, 0.5613], ["Al", 0.6535, 0.0266, 0.5968], ["O", 0.2156, 0.4911, 0.7364], ["O", 0.3492, 0.008, 0.7133], ["O", 0.083, 0.3648, 0.4596], ["O", 0.3526, 0.2509, 0.7792], ["O", 0.0756, 0.1029, 0.7812], ["Zr", 0.143, 0.287, 0.6362], ["O", 0.3601, 0.0709, 0.9554], ["O", 0.1508, 0.0487, 0.4587], ["O", 0.7689, 0.4119, 0.557], ["Zr", 0.9128, 0.2253, 0.5537], ["O", 0.1964, 0.3998, 0.8301], ["O", 0.5833, 0.0266, 0.8755], ["Zr", 0.1478, 0.3019, 0.7649], ["O", 0.0629, 0.3698, 0.5708], ["O", 0.6673, 0.8419, 0.4846], ["Al", 0.5718, 0.7956, 0.5305], ["O", 0.8499, 0.072, 0.7132], ["O", 0.0236, 0.7142, 0.9464], ["Al", 0.631, 0.3063, 0.536], ["O", 0.1799, 0.0443, 0.8723], ["O", 0.4471, 0.6644, 0.5316], ["O", 0.0856, 0.7932, 0.8543], ["O", 0.9416, 0.6465, 0.4601], ["O", 0.1585, 0.4971, 0.6411], ["O", 0.3573, 0.4531, 0.459], ["Zr", 0.3813, 0.0063, 0.8946], ["O", 0.7256, 0.542, 0.7962], ["O", 0.523, 0.9344, 0.5671], ["O", 0.4789, 0.4737, 0.8172]]}, "structure_after_r2scan": {"lattice_angstrom": [[8.708, 4.354, 0.0], [-4.354, 8.708, 0.0], [0.0, 0.0, 29.998]], "sites_fractional": [["Si", 0.0119, 0.0033, 0.4317], ["Si", 0.2908, 0.0972, 0.4318], ["Si", 0.217, 0.4051, 0.4313], ["Si", 0.504, 0.4998, 0.4339], ["Si", 0.3735, 0.7979, 0.4368], ["Si", 0.7314, 0.8997, 0.4408], ["Si", 0.5709, 0.1972, 0.4376], ["Si", 0.9367, 0.3002, 0.4408], ["Si", 0.7966, 0.5976, 0.4342], ["Si", 0.0821, 0.6916, 0.4323], ["C", 0.2523, 0.2505, 0.3969], ["C", 0.3444, 0.9451, 0.3988], ["C", 0.4474, 0.6549, 0.4013], ["C", 0.5474, 0.3481, 0.3986], ["C", 0.6506, 0.048, 0.4051], ["C", 0.7526, 0.7514, 0.3997], ["C", 0.8531, 0.442, 0.4027], ["C", 0.957, 0.1547, 0.3992], ["C", 0.051, 0.8473, 0.3978], ["C", 0.1513, 0.551, 0.3973], ["Si", 0.1014, 0.2021, 0.3616], ["Si", 0.1986, 0.8976, 0.3614], ["Si", 0.3005, 0.6023, 0.3622], ["Si", 0.4014, 0.2999, 0.3615], ["Si", 0.5018, 0.9972, 0.3646], ["Si", 0.6003, 0.7035, 0.3639], ["Si", 0.7017, 0.3961, 0.3642], ["Si", 0.8003, 0.1024, 0.365], ["Si", 0.899, 0.7999, 0.3621], ["Si", 0.9992, 0.4971, 0.3629], ["C", 0.15, 0.05, 0.3266], ["C", 0.45, 0.15, 0.3266], ["C", 0.35, 0.45, 0.3266], ["C", 0.65, 0.55, 0.3266], ["C", 0.55, 0.85, 0.3266], ["C", 0.85, 0.95, 0.3266], ["C", 0.75, 0.25, 0.3266], ["C", 0.05, 0.35, 0.3266], ["C", 0.95, 0.65, 0.3266], ["C", 0.25, 0.75, 0.3266], ["Si", 0.0, 0.0, 0.2903], ["Si", 0.3, 0.1, 0.2903], ["Si", 0.2, 0.4, 0.2903], ["Si", 0.5, 0.5, 0.2903], ["Si", 0.4, 0.8, 0.2903], ["Si", 0.7, 0.9, 0.2903], ["Si", 0.6, 0.2, 0.2903], ["Si", 0.9, 0.3, 0.2903], ["Si", 0.8, 0.6, 0.2903], ["Si", 0.1, 0.7, 0.2903], ["C", 0.25, 0.25, 0.254], ["C", 0.35, 0.95, 0.254], ["C", 0.45, 0.65, 0.254], ["C", 0.55, 0.35, 0.254], ["C", 0.65, 0.05, 0.254], ["C", 0.75, 0.75, 0.254], ["C", 0.85, 0.45, 0.254], ["C", 0.95, 0.15, 0.254], ["C", 0.05, 0.85, 0.254], ["C", 0.15, 0.55, 0.254], ["Si", 0.1, 0.2, 0.2177], ["Si", 0.2, 0.9, 0.2177], ["Si", 0.3, 0.6, 0.2177], ["Si", 0.4, 0.3, 0.2177], ["Si", 0.5, 1.0, 0.2177], ["Si", 0.6, 0.7, 0.2177], ["Si", 0.7, 0.4, 0.2177], ["Si", 0.8, 0.1, 0.2177], ["Si", 0.9, 0.8, 0.2177], ["Si", 1.0, 0.5, 0.2177], ["C", 0.15, 0.05, 0.1814], ["C", 0.45, 0.15, 0.1814], ["C", 0.35, 0.45, 0.1814], ["C", 0.65, 0.55, 0.1814], ["C", 0.55, 0.85, 0.1814], ["C", 0.85, 0.95, 0.1814], ["C", 0.75, 0.25, 0.1814], ["C", 0.05, 0.35, 0.1814], ["C", 0.95, 0.65, 0.1814], ["C", 0.25, 0.75, 0.1814], ["Si", 0.0, 0.0, 0.1451], ["Si", 0.3, 0.1, 0.1451], ["Si", 0.2, 0.4, 0.1451], ["Si", 0.5, 0.5, 0.1451], ["Si", 0.4, 0.8, 0.1451], ["Si", 0.7, 0.9, 0.1451], ["Si", 0.6, 0.2, 0.1451], ["Si", 0.9, 0.3, 0.1451], ["Si", 0.8, 0.6, 0.1451], ["Si", 0.1, 0.7, 0.1451], ["C", 0.25, 0.25, 0.1089], ["C", 0.35, 0.95, 0.1089], ["C", 0.45, 0.65, 0.1089], ["C", 0.55, 0.35, 0.1089], ["C", 0.65, 0.05, 0.1089], ["C", 0.75, 0.75, 0.1089], ["C", 0.85, 0.45, 0.1089], ["C", 0.95, 0.15, 0.1089], ["C", 0.05, 0.85, 0.1089], ["C", 0.15, 0.55, 0.1089], ["Si", 0.0988, 0.202, 0.0733], ["Si", 0.2004, 0.8995, 0.0688], ["Si", 0.3001, 0.6025, 0.0713], ["Si", 0.4011, 0.2976, 0.0743], ["Si", 0.4965, 0.996, 0.071], ["Si", 0.598, 0.7001, 0.0717], ["Si", 0.7, 0.4004, 0.0738], ["Si", 0.7997, 0.1015, 0.0729], ["Si", 0.9026, 0.8022, 0.0717], ["Si", 0.9985, 0.504, 0.0738], ["C", 0.1493, 0.0569, 0.0344], ["C", 0.4482, 0.1499, 0.037], ["C", 0.3531, 0.4461, 0.0397], ["C", 0.6514, 0.5474, 0.0377], ["C", 0.5437, 0.8458, 0.0326], ["C", 0.8512, 0.9543, 0.0352], ["C", 0.7484, 0.2525, 0.0375], ["C", 0.0451, 0.3546, 0.0391], ["C", 0.9517, 0.6512, 0.0361], ["C", 0.2484, 0.7492, 0.0284], ["Si", 0.9917, 0.0302, 0.9998], ["Si", 0.2962, 0.1266, 0.9992], ["Si", 0.2001, 0.4005, 0.0068], ["Si", 0.5048, 0.4813, 0.0039], ["Si", 0.4089, 0.7671, 0.989], ["Si", 0.6987, 0.9004, 0.001], ["Si", 0.6002, 0.1953, 0.0025], ["Si", 0.8933, 0.3184, 0.003], ["Si", 0.7983, 0.6062, 0.0025], ["Si", 0.0965, 0.673, 0.9939], ["O", 0.7033, 0.3285, 0.8782], ["O", 0.9949, 0.35, 0.7969], ["Zr", 0.6808, 0.4822, 0.6063], ["O", 0.815, 0.0589, 0.8702], ["Zr", 0.4854, 0.0243, 0.7663], ["O", 0.9098, 0.8872, 0.8035], ["O", 0.3661, 0.9506, 0.8169], ["O", 0.4696, 0.5503, 0.6242], ["O", 0.2674, 0.689, 0.6947], ["O", 0.5917, 0.6783, 0.848], ["O", 0.6751, 0.3175, 0.6494], ["Zr", 0.3666, 0.5033, 0.6848], ["O", 0.019, 0.0264, 0.56], ["O", 0.2947, 0.6964, 0.7855], ["Zr", 0.7323, 0.5195, 0.8646], ["O", 0.8638, 0.5729, 0.6258], ["O", 0.8927, 0.2368, 0.4884], ["O", 0.4551, 0.1918, 0.8746], ["O", 0.6492, 0.5508, 0.4593], ["Al", 0.4037, 0.5164, 0.5689], ["O", 0.9358, 0.1791, 0.9748], ["O", 0.1093, 0.8494, 0.7401], ["Al", 0.531, 0.2165, 0.6663], ["O", 0.3679, 0.2957, 0.6687], ["O", 0.1839, 0.915, 0.6412], ["O", 0.4252, 0.1405, 0.4599], ["Al", 0.0551, 0.381, 0.8527], ["O", 0.517, 0.3768, 0.5628], ["O", 0.4217, 0.8384, 0.4861], ["Al", 0.9942, 0.6813, 0.8922], ["O", 0.2567, 0.8607, 0.5603], ["Al", 0.1686, 0.6329, 0.7448], ["Zr", 0.8568, 0.2111, 0.6876], ["Al", 0.8325, 0.7409, 0.6], ["O", 0.7938, 0.9005, 0.6193], ["O", 0.7465, 0.7511, 0.9769], ["Zr", 0.7327, 0.8654, 0.8406], ["O", 0.0726, 0.2437, 0.7016], ["Zr", 0.0603, 0.533, 0.5919], ["O", 0.1639, 0.5284, 0.9761], ["Zr", 0.1706, 0.8783, 0.8146], ["O", 0.633, 0.16, 0.8039], ["Zr", 0.37, 0.974, 0.6068], ["O", 0.5524, 0.3396, 0.9766], ["O", 0.5437, 0.0671, 0.6341], ["Al", 0.096, 0.8926, 0.5866], ["O", 0.8038, 0.3605, 0.7316], ["O", 0.586, 0.1807, 0.7204], ["O", 0.0044, 0.7408, 0.5804], ["Zr", 0.9973, 0.0814, 0.9006], ["Al", 0.3015, 0.7323, 0.5212], ["Al", 0.6456, 0.1558, 0.8655], ["O", 0.8793, 0.9581, 0.4599], ["O", 0.2822, 0.145, 0.5981], ["Al", 0.8985, 0.4723, 0.7668], ["O", 0.5194, 0.5166, 0.7321], ["O", 0.6518, 0.0507, 0.9759], ["O", 0.3939, 0.8248, 0.9385], ["Zr", 0.6167, 0.3378, 0.7674], ["O", 0.9491, 0.5153, 0.8706], ["O", 0.9967, 0.6028, 0.7492], ["Zr", 0.4954, 0.6504, 0.7904], ["O", 0.6981, 0.6759, 0.5676], ["O", 0.0275, 0.9585, 0.9536], ["O", 0.8445, 0.4605, 0.9755], ["O", 0.2168, 0.7302, 0.4647], ["O", 0.4625, 0.6114, 0.9738], ["Al", 0.9703, 0.9667, 0.7556], ["O", 0.5961, 0.8425, 0.7791], ["O", 0.2322, 0.5801, 0.5556], ["O", 0.0426, 0.2678, 0.8954], ["O", 0.9487, 0.2044, 0.6279], ["Al", 0.3891, 0.3036, 0.8351], ["O", 0.8224, 0.7323, 0.8812], ["O", 0.6379, 0.2655, 0.4802], ["O", 0.2382, 0.2693, 0.9777], ["Al", 0.2312, 0.8671, 0.697], ["O", 0.7184, 0.1316, 0.5605], ["Al", 0.6682, 0.9994, 0.596], ["O", 0.234, 0.4579, 0.7365], ["O", 0.3719, 0.968, 0.7124], ["O", 0.0837, 0.3656, 0.4605], ["O", 0.3756, 0.2192, 0.7799], ["O", 0.0988, 0.0775, 0.78], ["Zr", 0.1555, 0.2581, 0.6369], ["O", 0.3479, 0.0638, 0.9537], ["O", 0.1521, 0.0488, 0.4593], ["O", 0.7839, 0.3836, 0.5592], ["Zr", 0.9273, 0.1984, 0.5531], ["O", 0.2225, 0.3624, 0.8323], ["O", 0.5841, 0.9724, 0.8743], ["Zr", 0.1699, 0.2697, 0.7659], ["O", 0.0781, 0.3403, 0.5723], ["O", 0.6788, 0.836, 0.4864], ["Al", 0.5842, 0.7718, 0.5298], ["O", 0.8636, 0.0361, 0.7162], ["O", 0.0255, 0.71, 0.9475], ["Al", 0.646, 0.2824, 0.536], ["O", 0.1726, 0.0048, 0.8719], ["O", 0.4587, 0.642, 0.5321], ["O", 0.1185, 0.7385, 0.8559], ["O", 0.9425, 0.6457, 0.4604], ["O", 0.1738, 0.4687, 0.6418], ["O", 0.3577, 0.4524, 0.4595], ["Zr", 0.3823, 0.987, 0.8946], ["O", 0.7467, 0.5044, 0.7975], ["O", 0.536, 0.9042, 0.569], ["O", 0.5005, 0.4382, 0.8175]]}, "definitions": "The barrier for holes is the channel's valence edge less the insulator's, and that for electrons is the insulator's conduction edge less the channel's. By our own rule, the glass's valence edge passes over one filled level for every 20 anions, which in oxides usually puts it 0.2 to 0.7 eV under the highest, and with nitrogen can put it further. Its conduction edge passes over up to as many empty levels that are spread over fewer than ten atoms.", "run_times": ["r²SCAN and HSE06 on the channel's crystal in our DFT code (8 atoms): 9 s on 16 vCPUs (AMD EPYC).", "melt, quench and vibrations of the glass with PET-MAD, 6 runs (110 atoms): 1,083 to 4,447 s each on 4 vCPUs (AMD EPYC, Intel Xeon).", "r²SCAN relaxation of the glass in our DFT code, 6 runs (110 atoms): 102 to 348 s each on 16 vCPUs (AMD EPYC, Intel Xeon).", "levels of the glass in our DFT code, once with HSE06 and twice with dielectric-dependent PBE0, 6 runs (110 atoms): 188 to 1,112 s each on 16 vCPUs (AMD EPYC, Intel Xeon).", "melt and quench of the insulator on the channel with PET-MAD, 10 runs (238 atoms): 722 to 1,669 s each on 16 vCPUs (AMD EPYC, Intel Xeon).", "r²SCAN relaxation of the stack in our DFT code, 10 runs (238 atoms): 78 to 240 s each on 16 vCPUs (AMD EPYC, Intel Xeon)."]}